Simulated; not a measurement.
{"formula": "Tl2CuPdF6", "space_group": "I4/mmm", "property": "magnetic ground state among collinear orders", "method": {"name": "r²SCAN", "program": "dft", "known_error": "On insulators without a U in our tests, it told rightly whether a magnet has a net moment or is an antiferromagnet in 124 of 135, missed measured ordered moments by 0.4 μB on average, and gave an order to 9 of 22 that really have none. Its competing phases and elements may have used any of our builds. Put on one zero, their energies agreed within 0.13 meV per atom in nine of ten, but about one magnetic run in fifty ended in another state."}, "notes": ["The moments are spins alone, and a site's is that within a sphere whose radius is about 0.4 of its atom's shortest bond.", "A label such as F1 counts that element's sites, in the structure's order.", "The values with spin–orbit coupling rest on a further run, with no atom moved and the spins started along c. All the others leave it out."], "caution": "Some of these results are doubtful; see the notes after them.", "structure": {"cell": {"a": 5.808, "c": 8.842}, "sites": [["Tl", "4d", 0, 0.5, 0.25], ["Cu", "2a", 0, 0, 0], ["Pd", "2b", 0, 0, 0.5], ["F", "4e", 0, 0, 0.2574], ["F", "8h", 0.2342, 0.2342, 0]], "relaxed_in": "r²SCAN", "starting_structure": "a calculated one from the Open Quantum Materials Database"}, "values": {"magnetic_order": "antiferromagnetic", "kind_of_order_is_decided_in_this_method": true, "net_moment_μB_per_formula_unit": 0.0, "site_moments_μB": {"Cu": [0.69, -0.69], "Pd": [1.28, -1.28], "F1": [0.06, -0.06]}, "with_spin_orbit": {"sizes_of_spin_moments_μB": {"Cu": 0.69, "Pd": 1.28}}, "without_it_on_the_same_k_points": {"sizes_of_spin_moments_μB": {"Cu": 0.69, "Pd": 1.28}}, "list_of_orders": [{"order": "Cu opposed to Pd (spins opposed in all of the Cu–Pd pairs at 4.19 Å)", "energy_meV_per_magnetic_atom": 0}, {"order": "the ground state's order (spins opposed in 2/3 of the Cu–Pd pairs at 4.19 Å)", "energy_meV_per_magnetic_atom": 1.5}, {"order": "spins opposed in 1/3 of the Cu–Pd pairs at 4.19 Å", "energy_meV_per_magnetic_atom": 55}, {"order": "spins opposed in half of the Cu–Pd pairs at 4.19 Å", "energy_meV_per_magnetic_atom": 77}]}, "ground_state": {"method": "r²SCAN", "program": "dft", "energy_above_hull_meV_per_atom": 6}, "notes_on_the_results": {"notes": ["By their coarse meshes of k-points, the list's energies can be several meV off.", "The crystal's relaxation began in space group Fm-3m with 10 atoms in the primitive cell, and didn't keep that symmetry.", "Spins are opposed in all of the Cu–Pd pairs at 4.11 Å and in none at 4.42 Å. The spins form alternating (100) layers, 2.9 Å apart. In the usual cubic axes of the undistorted crystal, they are (110) layers. The pairs that F bridges at over 140° are Cu–F–Pd at 4.11 Å (180°), all opposed; and Cu–F–Pd at 4.42 Å (180°), all parallel.", "This is the lowest state found from seven collinear starts. The list's distances and energies, per Cu or Pd atom, are from rougher runs with fewer k-points, on the structure to which parallel spins first relaxed. With the two compared states relaxed and with the full k-points, this state lies 15.7 meV per Cu or Pd atom below the state that parallel spins led to. The order that is lowest in the list ends 15.7 meV per Cu or Pd atom above this one. Some spins of a parallel start turned over by themselves, so there is no relaxed parallel state to compare with. The list leaves out the state without moments, which lies at +215.", "This order ends lower than in the list, after a relaxation that strains the crystal by up to 5.4% and shifts atoms by up to 0.13 Å.", "The state that parallel spins led to gains 75 meV per Cu or Pd atom by a distortion that changes the crystal's symmetry, to which an opposed order led, and the comparison allows for that.", "Without a U, the gap in r²SCAN of a compound with moments on an open d shell can be several times too narrow."]}}